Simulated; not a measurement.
{"series": "On CaF₂(111), one Ca atom takes 2 of an anionic ligand in exchange for the surface's halide", "what_changes": "the ligand", "about": "These values are gathered from the members' own records, and the series may have further members that aren't given here. A pair of members is compared in the methods that have both. The methods disagree on it if two put it in opposite orders, each by more than any stated margin, and it's otherwise too close to tell if one is within that margin. Signs are counted likewise. A percentage is null where the mean size is within the margin. Agreement between methods doesn't show that they're right.", "quantities": [{"quantity": "the energy to take up the last ligand from its acid, in eV", "methods_and_checks": ["A model of a step in thermal atomic layer etching. Materials and reagents are varied systematically, so this pair needn't be a known or workable etch. Each value is the energy of its equation's right side less the left, so a large positive one is a very unfavourable step. What isn't in square brackets is a gas. Each gas is the one written molecule, though some would condense or form dimers, as those of Al and Ga do strongly. Plane-wave PAW DFT, with no zero-point terms. Learned potentials proposed the structures, r²SCAN+rVV10 converged them, and any other method is a single point on those. RPBE has no dispersion term, so can put a state that dispersion binds, as it does a large adsorbed molecule, far too high. This sort missed our check against the temperatures at which chlorosilanes and TiCl₄ begin to etch fluoride powders, which tests only an order. Over 17 cases, the energy of an atom's whole removal from one flat face in r²SCAN+rVV10 put 28 of 38 like pairs (74%) in the measured order, where the mark was 75% and chance gives 50%. Those cases rest on seven slabs, and no other ligand or sort of surface was tested. With two or more ligands on the atom, one search alone can miss a far lower form. "], "members": [{"member": "Br", "note": "[Ca with 1 Br] + HBr → [Ca with 2 Br] + HF.", "r²SCAN+rVV10": -0.13, "HSE06-D3(BJ)": -0.33, "rev-vdW-DF2": -0.03, "RPBE": 0.13, "ωB97M-V": -0.15}, {"member": "CH₃", "note": "[Ca with 1 CH₃] + CH₄ → [Ca with 2 CH₃] + HF. With 2 CH₃, a form with a ligand on a neighbouring atom may lie lower.", "r²SCAN+rVV10": 3.23, "HSE06-D3(BJ)": 3.07, "rev-vdW-DF2": 3.16, "RPBE": 3.25, "ωB97M-V": 3.15}, {"member": "Cl", "note": "[Ca with 1 Cl] + HCl → [Ca with 2 Cl] + HF.", "r²SCAN+rVV10": -0.1, "HSE06-D3(BJ)": -0.24, "rev-vdW-DF2": -0.03, "RPBE": 0.1, "ωB97M-V": -0.12}, {"member": "C₂H₅", "note": "[Ca with 1 C₂H₅] + C₂H₆ → [Ca with 2 C₂H₅] + HF. With 2 C₂H₅, a form with a ligand on a neighbouring atom may lie lower.", "r²SCAN+rVV10": 3.35, "HSE06-D3(BJ)": 3.19, "rev-vdW-DF2": 3.3, "RPBE": 3.62, "ωB97M-V": 3.29}, {"member": "H", "note": "[Ca with 1 H] + H₂ → [Ca with 2 H] + HF. With 2 H, a form with a ligand on a neighbouring atom may lie lower.", "r²SCAN+rVV10": 2.55, "HSE06-D3(BJ)": 2.33, "rev-vdW-DF2": 2.47, "RPBE": 2.31, "ωB97M-V": 2.43}, {"member": "HCOO", "note": "[Ca with 1 HCOO] + HCOOH → [Ca with 2 HCOO] + HF.", "r²SCAN+rVV10": 0.1, "HSE06-D3(BJ)": 0.06, "rev-vdW-DF2": 0.16, "RPBE": 0.48, "ωB97M-V": 0.09}, {"member": "I", "note": "[Ca with 1 I] + HI → [Ca with 2 I] + HF. By a learned potential, the surface with 2 I on its Ca atom and 2 F fewer is metastable by about 0.2 eV.", "r²SCAN+rVV10": 0.01, "HSE06-D3(BJ)": -0.27, "rev-vdW-DF2": 0.14, "RPBE": 0.33, "ωB97M-V": -0.03}, {"member": "Me₂amd", "note": "[Ca with 1 Me₂amd] + H(Me₂amd) → [Ca with 2 Me₂amd] + HF. Me₂amd is N,N'-dimethylacetamidinate. By a learned potential, the surface with 2 Me₂amd on its Ca atom and 2 F fewer is metastable by about 0.3 eV.", "r²SCAN+rVV10": 1.19, "HSE06-D3(BJ)": 1.04, "rev-vdW-DF2": 1.22, "RPBE": 2.11, "ωB97M-V": 1.16}, {"member": "NMe₂", "note": "[Ca with 1 NMe₂] + HNMe₂ → [Ca with 2 NMe₂] + HF. NMe₂ is dimethylamide. By a learned potential, the surface with 2 NMe₂ on its Ca atom and 2 F fewer is metastable by about 1.0 eV.", "r²SCAN+rVV10": 2.17, "HSE06-D3(BJ)": 2.06, "rev-vdW-DF2": 2.17, "RPBE": 2.75, "ωB97M-V": 2.18}, {"member": "OCH₃", "note": "[Ca with 1 OCH₃] + CH₃OH → [Ca with 2 OCH₃] + HF.", "r²SCAN+rVV10": 0.81, "HSE06-D3(BJ)": 0.7, "rev-vdW-DF2": 0.75, "RPBE": 0.93, "ωB97M-V": 0.78}, {"member": "acac", "note": "[Ca with 1 acac] + Hacac → [Ca with 2 acac] + HF. acac is acetylacetonate. Its own record lists a doubt.", "r²SCAN+rVV10": 0.36, "HSE06-D3(BJ)": 0.28, "rev-vdW-DF2": 0.5, "RPBE": 1.33, "ωB97M-V": 0.29}, {"member": "hfac", "note": "[Ca with 1 hfac] + Hhfac → [Ca with 2 hfac] + HF. With 1 hfac, a ligand is mainly bonded to a neighbouring Ca atom. hfac is hexafluoroacetylacetonate.", "r²SCAN+rVV10": -0.19, "HSE06-D3(BJ)": -0.06, "rev-vdW-DF2": 0.01, "RPBE": 1.12, "ωB97M-V": -0.18}], "agreement": {"margin": 0.03, "all methods but RPBE": {"on_each_member's_sign": {"agree": 8, "disagree": 1, "too_close_to_tell": 3}, "on_each_pair's_order": {"agree": 60, "disagree": 3, "too_close_to_tell": 3}}, "all methods": {"on_each_member's_sign": {"agree": 8, "disagree": 4}, "on_each_pair's_order": {"agree": 56, "disagree": 7, "too_close_to_tell": 3}}, "HSE06-D3(BJ) against r²SCAN+rVV10": {"on_each_member's_sign": {"agree": 11, "disagree": 0, "too_close_to_tell": 1}, "on_each_pair's_order": {"agree": 61, "disagree": 3, "too_close_to_tell": 2}, "mean_difference": -0.127, "mean_absolute_difference_as_percent_of_the_mean_size": 12.5, "mean_absolute_difference_in_changes_between_members_as_percent_of_their_mean_size": 7.2}, "rev-vdW-DF2 against r²SCAN+rVV10": {"on_each_member's_sign": {"agree": 8, "disagree": 0, "too_close_to_tell": 4}, "on_each_pair's_order": {"agree": 62, "disagree": 2, "too_close_to_tell": 2}, "mean_difference": 0.0392, "mean_absolute_difference_as_percent_of_the_mean_size": 7.0, "mean_absolute_difference_in_changes_between_members_as_percent_of_their_mean_size": 7.1}, "ωB97M-V against r²SCAN+rVV10": {"on_each_member's_sign": {"agree": 11, "disagree": 0, "too_close_to_tell": 1}, "on_each_pair's_order": {"agree": 64, "disagree": 0, "too_close_to_tell": 2}, "mean_difference": -0.0383, "mean_absolute_difference_as_percent_of_the_mean_size": 3.5, "mean_absolute_difference_in_changes_between_members_as_percent_of_their_mean_size": 2.9}, "RPBE against r²SCAN+rVV10": {"on_each_member's_sign": {"agree": 8, "disagree": 3, "too_close_to_tell": 1}, "on_each_pair's_order": {"agree": 58, "disagree": 7, "too_close_to_tell": 1}, "mean_difference": 0.426, "mean_absolute_difference_as_percent_of_the_mean_size": 39.4, "mean_absolute_difference_in_changes_between_members_as_percent_of_their_mean_size": 32.8}}}, {"quantity": "the energy for the atom to leave with its ligands, in eV", "methods_and_checks": ["A model of a step in thermal atomic layer etching. Materials and reagents are varied systematically, so this pair needn't be a known or workable etch. Each value is the energy of its equation's right side less the left, so a large positive one is a very unfavourable step. What isn't in square brackets is a gas. Each gas is the one written molecule, though some would condense or form dimers, as those of Al and Ga do strongly. Plane-wave PAW DFT, with no zero-point terms. Learned potentials proposed the structures, r²SCAN+rVV10 converged them, and any other method is a single point on those. RPBE has no dispersion term, so can put a state that dispersion binds, as it does a large adsorbed molecule, far too high. This sort missed our check against the temperatures at which chlorosilanes and TiCl₄ begin to etch fluoride powders, which tests only an order. Over 17 cases, the energy of an atom's whole removal from one flat face in r²SCAN+rVV10 put 28 of 38 like pairs (74%) in the measured order, where the mark was 75% and chance gives 50%. Those cases rest on seven slabs, and no other ligand or sort of surface was tested. With two or more ligands on the atom, one search alone can miss a far lower form. "], "members": [{"member": "Br", "note": "[Ca with 2 Br] → [vacancy] + CaBr₂.", "r²SCAN+rVV10": 6.28, "HSE06-D3(BJ)": 6.4, "rev-vdW-DF2": 5.68, "RPBE": 4.11, "ωB97M-V": 6.34}, {"member": "CH₃", "note": "[Ca with 2 CH₃] → [vacancy] + Ca(CH₃)₂. With 2 CH₃, a form with a ligand on a neighbouring atom may lie lower.", "r²SCAN+rVV10": 5.73, "HSE06-D3(BJ)": 5.67, "rev-vdW-DF2": 5.09, "RPBE": 3.67, "ωB97M-V": 5.76}, {"member": "Cl", "note": "[Ca with 2 Cl] → [vacancy] + CaCl₂.", "r²SCAN+rVV10": 6.39, "HSE06-D3(BJ)": 6.43, "rev-vdW-DF2": 5.8, "RPBE": 4.31, "ωB97M-V": 6.44}, {"member": "C₂H₅", "note": "[Ca with 2 C₂H₅] → [vacancy] + Ca(C₂H₅)₂. With 2 C₂H₅, a form with a ligand on a neighbouring atom may lie lower.", "r²SCAN+rVV10": 5.66, "HSE06-D3(BJ)": 5.71, "rev-vdW-DF2": 5.03, "RPBE": 3.34, "ωB97M-V": 5.81}, {"member": "H", "note": "[Ca with 2 H] → [vacancy] + CaH₂. With 2 H, a form with a ligand on a neighbouring atom may lie lower.", "r²SCAN+rVV10": 6.15, "HSE06-D3(BJ)": 6.11, "rev-vdW-DF2": 5.63, "RPBE": 4.6, "ωB97M-V": 6.15}, {"member": "HCOO", "note": "[Ca with 2 HCOO] → [vacancy] + Ca(HCOO)₂.", "r²SCAN+rVV10": 5.47, "HSE06-D3(BJ)": 5.44, "rev-vdW-DF2": 4.89, "RPBE": 3.27, "ωB97M-V": 5.54}, {"member": "I", "note": "[Ca with 2 I] → [vacancy] + CaI₂. By a learned potential, the surface with 2 I on its Ca atom and 2 F fewer is metastable by about 0.2 eV.", "r²SCAN+rVV10": 6.14, "HSE06-D3(BJ)": 6.37, "rev-vdW-DF2": 5.53, "RPBE": 3.85, "ωB97M-V": 6.21}, {"member": "Me₂amd", "note": "[Ca with 2 Me₂amd] → [vacancy] + Ca(Me₂amd)₂. By a learned potential, the surface with 2 Me₂amd on its Ca atom and 2 F fewer is metastable by about 0.3 eV.", "r²SCAN+rVV10": 4.68, "HSE06-D3(BJ)": 4.77, "rev-vdW-DF2": 4.05, "RPBE": 1.54, "ωB97M-V": 4.77}, {"member": "NMe₂", "note": "[Ca with 2 NMe₂] → [vacancy] + Ca(NMe₂)₂. By a learned potential, the surface with 2 NMe₂ on its Ca atom and 2 F fewer is metastable by about 1.0 eV.", "r²SCAN+rVV10": 5.52, "HSE06-D3(BJ)": 5.56, "rev-vdW-DF2": 4.83, "RPBE": 2.69, "ωB97M-V": 5.65}, {"member": "OCH₃", "note": "[Ca with 2 OCH₃] → [vacancy] + Ca(OCH₃)₂.", "r²SCAN+rVV10": 6.26, "HSE06-D3(BJ)": 6.32, "rev-vdW-DF2": 5.72, "RPBE": 4.3, "ωB97M-V": 6.39}, {"member": "acac", "note": "[Ca with 2 acac] → [vacancy] + Ca(acac)₂. Its own record lists a doubt.", "r²SCAN+rVV10": 4.53, "HSE06-D3(BJ)": 4.58, "rev-vdW-DF2": 3.86, "RPBE": 1.49, "ωB97M-V": 4.61}, {"member": "hfac", "note": "[Ca with 2 hfac] → [vacancy] + Ca(hfac)₂.", "r²SCAN+rVV10": 4.99, "HSE06-D3(BJ)": 4.66, "rev-vdW-DF2": 4.13, "RPBE": 1.2, "ωB97M-V": 4.95}], "agreement": {"margin": 0.03, "all methods but RPBE": {"on_each_member's_sign": {"agree": 12, "disagree": 0}, "on_each_pair's_order": {"agree": 58, "disagree": 6, "too_close_to_tell": 2}}, "all methods": {"on_each_member's_sign": {"agree": 12, "disagree": 0}, "on_each_pair's_order": {"agree": 53, "disagree": 10, "too_close_to_tell": 3}}, "HSE06-D3(BJ) against r²SCAN+rVV10": {"on_each_member's_sign": {"agree": 12, "disagree": 0}, "on_each_pair's_order": {"agree": 59, "disagree": 3, "too_close_to_tell": 4}, "mean_difference": 0.0183, "mean_absolute_difference_as_percent_of_the_mean_size": 1.7, "mean_absolute_difference_in_changes_between_members_as_percent_of_their_mean_size": 18.7}, "rev-vdW-DF2 against r²SCAN+rVV10": {"on_each_member's_sign": {"agree": 12, "disagree": 0}, "on_each_pair's_order": {"agree": 63, "disagree": 1, "too_close_to_tell": 2}, "mean_difference": -0.63, "mean_absolute_difference_as_percent_of_the_mean_size": 11.2, "mean_absolute_difference_in_changes_between_members_as_percent_of_their_mean_size": 12.4}, "ωB97M-V against r²SCAN+rVV10": {"on_each_member's_sign": {"agree": 12, "disagree": 0}, "on_each_pair's_order": {"agree": 63, "disagree": 1, "too_close_to_tell": 2}, "mean_difference": 0.0683, "mean_absolute_difference_as_percent_of_the_mean_size": 1.3, "mean_absolute_difference_in_changes_between_members_as_percent_of_their_mean_size": 8.6}, "RPBE against r²SCAN+rVV10": {"on_each_member's_sign": {"agree": 12, "disagree": 0}, "on_each_pair's_order": {"agree": 57, "disagree": 6, "too_close_to_tell": 3}, "mean_difference": -2.45, "mean_absolute_difference_as_percent_of_the_mean_size": 43.4, "mean_absolute_difference_in_changes_between_members_as_percent_of_their_mean_size": 94.6}}}, {"quantity": "the energy of the whole removal from this site, in eV", "methods_and_checks": ["A model of a step in thermal atomic layer etching. Materials and reagents are varied systematically, so this pair needn't be a known or workable etch. Each value is the energy of its equation's right side less the left, so a large positive one is a very unfavourable step. What isn't in square brackets is a gas. Each gas is the one written molecule, though some would condense or form dimers, as those of Al and Ga do strongly. Plane-wave PAW DFT, with no zero-point terms. Learned potentials proposed the structures, r²SCAN+rVV10 converged them, and any other method is a single point on those. RPBE has no dispersion term, so can put a state that dispersion binds, as it does a large adsorbed molecule, far too high. This sort missed our check against the temperatures at which chlorosilanes and TiCl₄ begin to etch fluoride powders, which tests only an order. Over 17 cases, the energy of an atom's whole removal from one flat face in r²SCAN+rVV10 put 28 of 38 like pairs (74%) in the measured order, where the mark was 75% and chance gives 50%. Those cases rest on seven slabs, and no other ligand or sort of surface was tested. With two or more ligands on the atom, one search alone can miss a far lower form. "], "members": [{"member": "Br", "note": "[surface] + 2 HBr → [vacancy] + CaBr₂ + 2 HF.", "r²SCAN+rVV10": 5.89, "HSE06-D3(BJ)": 5.62, "rev-vdW-DF2": 5.5, "RPBE": 4.23, "ωB97M-V": 5.91}, {"member": "CH₃", "note": "[surface] + 2 CH₄ → [vacancy] + Ca(CH₃)₂ + 2 HF.", "r²SCAN+rVV10": 12.17, "HSE06-D3(BJ)": 11.8, "rev-vdW-DF2": 11.4, "RPBE": 10.13, "ωB97M-V": 12.06}, {"member": "Cl", "note": "[surface] + 2 HCl → [vacancy] + CaCl₂ + 2 HF.", "r²SCAN+rVV10": 6.1, "HSE06-D3(BJ)": 5.86, "rev-vdW-DF2": 5.66, "RPBE": 4.42, "ωB97M-V": 6.12}, {"member": "C₂H₅", "note": "[surface] + 2 C₂H₆ → [vacancy] + Ca(C₂H₅)₂ + 2 HF.", "r²SCAN+rVV10": 12.35, "HSE06-D3(BJ)": 12.09, "rev-vdW-DF2": 11.62, "RPBE": 10.51, "ωB97M-V": 12.39}, {"member": "H", "note": "[surface] + 2 H₂ → [vacancy] + CaH₂ + 2 HF.", "r²SCAN+rVV10": 11.24, "HSE06-D3(BJ)": 10.77, "rev-vdW-DF2": 10.55, "RPBE": 9.21, "ωB97M-V": 10.99}, {"member": "HCOO", "note": "[surface] + 2 HCOOH → [vacancy] + Ca(HCOO)₂ + 2 HF.", "r²SCAN+rVV10": 5.71, "HSE06-D3(BJ)": 5.56, "rev-vdW-DF2": 5.22, "RPBE": 4.19, "ωB97M-V": 5.76}, {"member": "I", "note": "[surface] + 2 HI → [vacancy] + CaI₂ + 2 HF.", "r²SCAN+rVV10": 5.95, "HSE06-D3(BJ)": 5.64, "rev-vdW-DF2": 5.61, "RPBE": 4.3, "ωB97M-V": 5.97}, {"member": "Me₂amd", "note": "[surface] + 2 H(Me₂amd) → [vacancy] + Ca(Me₂amd)₂ + 2 HF.", "r²SCAN+rVV10": 7.2, "HSE06-D3(BJ)": 6.97, "rev-vdW-DF2": 6.64, "RPBE": 5.65, "ωB97M-V": 7.26}, {"member": "NMe₂", "note": "[surface] + 2 HNMe₂ → [vacancy] + Ca(NMe₂)₂ + 2 HF.", "r²SCAN+rVV10": 9.89, "HSE06-D3(BJ)": 9.69, "rev-vdW-DF2": 9.19, "RPBE": 8.11, "ωB97M-V": 10.04}, {"member": "OCH₃", "note": "[surface] + 2 CH₃OH → [vacancy] + Ca(OCH₃)₂ + 2 HF.", "r²SCAN+rVV10": 7.88, "HSE06-D3(BJ)": 7.72, "rev-vdW-DF2": 7.22, "RPBE": 6.12, "ωB97M-V": 7.97}, {"member": "acac", "note": "[surface] + 2 Hacac → [vacancy] + Ca(acac)₂ + 2 HF. Its own record lists a doubt.", "r²SCAN+rVV10": 5.39, "HSE06-D3(BJ)": 5.19, "rev-vdW-DF2": 4.93, "RPBE": 3.87, "ωB97M-V": 5.33}, {"member": "hfac", "note": "[surface] + 2 Hhfac → [vacancy] + Ca(hfac)₂ + 2 HF.", "r²SCAN+rVV10": 4.86, "HSE06-D3(BJ)": 4.69, "rev-vdW-DF2": 4.43, "RPBE": 3.4, "ωB97M-V": 4.86}], "agreement": {"margin": 0.03, "all methods but RPBE": {"on_each_member's_sign": {"agree": 12, "disagree": 0}, "on_each_pair's_order": {"agree": 65, "disagree": 0, "too_close_to_tell": 1}}, "all methods": {"on_each_member's_sign": {"agree": 12, "disagree": 0}, "on_each_pair's_order": {"agree": 65, "disagree": 0, "too_close_to_tell": 1}}, "HSE06-D3(BJ) against r²SCAN+rVV10": {"on_each_member's_sign": {"agree": 12, "disagree": 0}, "on_each_pair's_order": {"agree": 65, "disagree": 0, "too_close_to_tell": 1}, "mean_difference": -0.253, "mean_absolute_difference_as_percent_of_the_mean_size": 3.2, "mean_absolute_difference_in_changes_between_members_as_percent_of_their_mean_size": 3.3}, "rev-vdW-DF2 against r²SCAN+rVV10": {"on_each_member's_sign": {"agree": 12, "disagree": 0}, "on_each_pair's_order": {"agree": 66, "disagree": 0}, "mean_difference": -0.555, "mean_absolute_difference_as_percent_of_the_mean_size": 7.0, "mean_absolute_difference_in_changes_between_members_as_percent_of_their_mean_size": 5.5}, "ωB97M-V against r²SCAN+rVV10": {"on_each_member's_sign": {"agree": 12, "disagree": 0}, "on_each_pair's_order": {"agree": 66, "disagree": 0}, "mean_difference": 0.0025, "mean_absolute_difference_as_percent_of_the_mean_size": 0.9, "mean_absolute_difference_in_changes_between_members_as_percent_of_their_mean_size": 3.5}, "RPBE against r²SCAN+rVV10": {"on_each_member's_sign": {"agree": 12, "disagree": 0}, "on_each_pair's_order": {"agree": 66, "disagree": 0}, "mean_difference": -1.71, "mean_absolute_difference_as_percent_of_the_mean_size": 21.7, "mean_absolute_difference_in_changes_between_members_as_percent_of_their_mean_size": 7.0}}}, {"quantity": "the energy of the whole removal from the bulk crystal, in eV", "methods_and_checks": ["A model of a step in thermal atomic layer etching. Materials and reagents are varied systematically, so this pair needn't be a known or workable etch. Each value is the energy of its equation's right side less the left, so a large positive one is a very unfavourable step. What isn't in square brackets is a gas. Each gas is the one written molecule, though some would condense or form dimers, as those of Al and Ga do strongly. Plane-wave PAW DFT, with no zero-point terms. Learned potentials proposed the structures, r²SCAN+rVV10 converged them, and any other method is a single point on those. RPBE has no dispersion term, so can put a state that dispersion binds, as it does a large adsorbed molecule, far too high. This sort missed our check against the temperatures at which chlorosilanes and TiCl₄ begin to etch fluoride powders, which tests only an order. Over 17 cases, the energy of an atom's whole removal from one flat face in r²SCAN+rVV10 put 28 of 38 like pairs (74%) in the measured order, where the mark was 75% and chance gives 50%. Those cases rest on seven slabs, and no other ligand or sort of surface was tested. With two or more ligands on the atom, one search alone can miss a far lower form. "], "members": [{"member": "Br", "note": "[Ca's share of the crystal] + 2 HBr → CaBr₂ + 2 HF.", "r²SCAN+rVV10": 3.96, "HSE06-D3(BJ)": 3.74, "rev-vdW-DF2": 3.71, "RPBE": 2.68, "ωB97M-V": 3.85}, {"member": "CH₃", "note": "[Ca's share of the crystal] + 2 CH₄ → Ca(CH₃)₂ + 2 HF.", "r²SCAN+rVV10": 10.23, "HSE06-D3(BJ)": 9.91, "rev-vdW-DF2": 9.6, "RPBE": 8.58, "ωB97M-V": 10.0}, {"member": "Cl", "note": "[Ca's share of the crystal] + 2 HCl → CaCl₂ + 2 HF.", "r²SCAN+rVV10": 4.17, "HSE06-D3(BJ)": 3.98, "rev-vdW-DF2": 3.87, "RPBE": 2.86, "ωB97M-V": 4.06}, {"member": "C₂H₅", "note": "[Ca's share of the crystal] + 2 C₂H₆ → Ca(C₂H₅)₂ + 2 HF.", "r²SCAN+rVV10": 10.42, "HSE06-D3(BJ)": 10.2, "rev-vdW-DF2": 9.83, "RPBE": 8.96, "ωB97M-V": 10.33}, {"member": "H", "note": "[Ca's share of the crystal] + 2 H₂ → CaH₂ + 2 HF.", "r²SCAN+rVV10": 9.3, "HSE06-D3(BJ)": 8.88, "rev-vdW-DF2": 8.76, "RPBE": 7.65, "ωB97M-V": 8.93}, {"member": "HCOO", "note": "[Ca's share of the crystal] + 2 HCOOH → Ca(HCOO)₂ + 2 HF.", "r²SCAN+rVV10": 3.77, "HSE06-D3(BJ)": 3.68, "rev-vdW-DF2": 3.43, "RPBE": 2.63, "ωB97M-V": 3.7}, {"member": "I", "note": "[Ca's share of the crystal] + 2 HI → CaI₂ + 2 HF.", "r²SCAN+rVV10": 4.02, "HSE06-D3(BJ)": 3.75, "rev-vdW-DF2": 3.81, "RPBE": 2.75, "ωB97M-V": 3.91}, {"member": "Me₂amd", "note": "[Ca's share of the crystal] + 2 H(Me₂amd) → Ca(Me₂amd)₂ + 2 HF.", "r²SCAN+rVV10": 5.26, "HSE06-D3(BJ)": 5.08, "rev-vdW-DF2": 4.84, "RPBE": 4.1, "ωB97M-V": 5.2}, {"member": "NMe₂", "note": "[Ca's share of the crystal] + 2 HNMe₂ → Ca(NMe₂)₂ + 2 HF.", "r²SCAN+rVV10": 7.96, "HSE06-D3(BJ)": 7.81, "rev-vdW-DF2": 7.4, "RPBE": 6.55, "ωB97M-V": 7.98}, {"member": "OCH₃", "note": "[Ca's share of the crystal] + 2 CH₃OH → Ca(OCH₃)₂ + 2 HF.", "r²SCAN+rVV10": 5.95, "HSE06-D3(BJ)": 5.84, "rev-vdW-DF2": 5.42, "RPBE": 4.57, "ωB97M-V": 5.91}, {"member": "acac", "note": "[Ca's share of the crystal] + 2 Hacac → Ca(acac)₂ + 2 HF. Its own record lists a doubt.", "r²SCAN+rVV10": 3.45, "HSE06-D3(BJ)": 3.3, "rev-vdW-DF2": 3.13, "RPBE": 2.32, "ωB97M-V": 3.27}, {"member": "hfac", "note": "[Ca's share of the crystal] + 2 Hhfac → Ca(hfac)₂ + 2 HF.", "r²SCAN+rVV10": 2.93, "HSE06-D3(BJ)": 2.81, "rev-vdW-DF2": 2.64, "RPBE": 1.85, "ωB97M-V": 2.8}], "agreement": {"margin": 0.03, "all methods but RPBE": {"on_each_member's_sign": {"agree": 12, "disagree": 0}, "on_each_pair's_order": {"agree": 65, "disagree": 0, "too_close_to_tell": 1}}, "all methods": {"on_each_member's_sign": {"agree": 12, "disagree": 0}, "on_each_pair's_order": {"agree": 65, "disagree": 0, "too_close_to_tell": 1}}, "HSE06-D3(BJ) against r²SCAN+rVV10": {"on_each_member's_sign": {"agree": 12, "disagree": 0}, "on_each_pair's_order": {"agree": 65, "disagree": 0, "too_close_to_tell": 1}, "mean_difference": -0.203, "mean_absolute_difference_as_percent_of_the_mean_size": 3.4, "mean_absolute_difference_in_changes_between_members_as_percent_of_their_mean_size": 3.4}, "rev-vdW-DF2 against r²SCAN+rVV10": {"on_each_member's_sign": {"agree": 12, "disagree": 0}, "on_each_pair's_order": {"agree": 66, "disagree": 0}, "mean_difference": -0.415, "mean_absolute_difference_as_percent_of_the_mean_size": 7.0, "mean_absolute_difference_in_changes_between_members_as_percent_of_their_mean_size": 5.5}, "ωB97M-V against r²SCAN+rVV10": {"on_each_member's_sign": {"agree": 12, "disagree": 0}, "on_each_pair's_order": {"agree": 66, "disagree": 0}, "mean_difference": -0.123, "mean_absolute_difference_as_percent_of_the_mean_size": 2.1, "mean_absolute_difference_in_changes_between_members_as_percent_of_their_mean_size": 3.4}, "RPBE against r²SCAN+rVV10": {"on_each_member's_sign": {"agree": 12, "disagree": 0}, "on_each_pair's_order": {"agree": 66, "disagree": 0}, "mean_difference": -1.33, "mean_absolute_difference_as_percent_of_the_mean_size": 22.3, "mean_absolute_difference_in_changes_between_members_as_percent_of_their_mean_size": 7.1}}}]}